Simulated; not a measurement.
{"formula": "Sr6ScAl(BO3)6", "space_group": "R-3", "property": "point defect", "of": {"defect": "Mg on Sc's site"}, "method": {"name": "r²SCAN supercell at one k-point, searched from several starting structures in PBEsol, relaxed in VASP, given its energies by single points in our DFT code, corrected for its size, and set against HSE06's band edges", "program": "VASP 6.6.1 for the supercells' structures, with our DFT code for their energies, our DFT code for the band edges and the permittivity, and pydefect 0.10.1 for the correction", "known_error": "Twenty-four acceptors' levels were 0.26 eV from measured ones on average, and mostly too deep, and localised holes were up to 0.8 eV too deep; formation energies were 0.5 eV off for Schottky and Frenkel pairs, nearly all in halides, and a like calculation of neutral oxygen vacancies was 0.8 eV off. All those tests but the oxygen vacancies' had VASP's energies for the supercells, and not our DFT code's. The cells weren't relaxed again in our DFT code, which would usually change the energies only slightly. A capture's relaxation and emission peak are more sensitive to that."}, "notes": ["Charges from +3 to −1 were calculated, in a supercell of 128 atoms whose images lie 12.0 Å apart. There, at one mean-value k-point, away from Γ, VASP relaxed 17 defect structures with PBEsol, and then, with r²SCAN, the best at each charge that the defect held. A relaxation stops, often at its first step in the second functional, once it is predicted to gain under 4 meV more in the first or 8 meV in the second, and that gain is counted. One that runs out of steps may have up to 50 meV left. The size correction (after Kumagai and Oba) uses a static permittivity of 9.9 to 10.5 by axis.", "The remaining notes are on the crystal's structure and ground state.", "The gap in r²SCAN is typically 20 to 30% too narrow, by our tests."], "caution": "Some of these results are doubtful; see the notes after them.", "values": {"host_band_gap_eV": 6.89, "stable_charges": [0, -1], "further_charges_may_be_stable": true, "transition_levels": [{"charges": "0/-1", "above_valence_band_eV": 1.55, "below_conduction_band_eV": 5.34, "kind": "hole localised at the defect"}], "formation_energy_with_fermi_level_at_valence_band_top_eV": {"+1": null, "0": 0.78, "-1": 2.33}, "formation_energy_with_fermi_level_in_mid_gap_eV": -1.11, "growth_for_these_energies": {"favours_the_defect": "most", "chemical_potentials_from_elements_at_0_K_eV": {"Mg": -5.22, "Sc": -8.88}, "in_equilibrium_with": ["O₂ gas at 1000 K and 1 bar", "solid SrAl₁₂O₁₉ from the Materials Project", "solid Sr₃(BO₃)₂ from the Materials Project", "solid SrAlB₃O₇ (structure by analogy)", "solid Sr₂Mg(BO₃)₂ from the Materials Project"]}, "unpaired_electrons": {"0": 1, "-1": 0}, "capture_of_a_carrier": {"charge_before": 0, "captures": "electron", "zero_phonon_line_eV": 5.34, "relaxation_energy_eV": 1.33, "mean_phonon_energy_meV": 82, "huang_rhys_factor": 16.2, "classical_barrier_to_nonradiative_capture_eV": 3.02, "emission_peak_if_radiative_eV": 4.01, "emission_width_at_300_K_eV": 0.81}}, "structure": {"cell": {"a": 12.04, "c": 9.002}, "sites": [["Sr", "18f", 0.0401, 0.4727, 0.305], ["Sc", "3a", 0, 0, 0], ["Al", "3b", 0, 0, 0.5], ["B", "18f", 0.056, 0.1864, 0.2388], ["O", "18f", 0.0108, 0.2643, 0.1914], ["O", "18f", 0.0279, 0.8754, 0.1428], ["O", "18f", 0.0439, 0.1501, 0.3862]], "relaxed_in": "r²SCAN", "starting_structure": "a calculated one from the Materials Cloud three-dimensional crystals database, as copied in the data set Massive Atomic Diversity"}, "ground_state": {"method": "r²SCAN", "program": "our DFT code", "energy_above_hull_meV_per_atom": 0, "magnetic_order": "none"}, "notes_on_the_results": {"notes": ["Aligned by the mean electrostatic potential, HSE06's valence-band top lies 0.85 eV below r²SCAN's, and its conduction-band bottom 0.62 eV above r²SCAN's, whose gap is 5.41 eV with the supercell's settings. Unless it is said below, a deep level stays put while those edges move, so its depth changes by that edge's shift.", "The formation energies and levels are from single points in our DFT code with r²SCAN, at the same k-point, on the structures that VASP relaxed: the perfect cell's and the defect's at charges of +3, +2, +1, 0 and −1, and also as the trapped hole distorts it. The elements' energies are our DFT code's too, as the chemical potentials are. The structures, the spins, the orbitals that decide which states count and the relaxation that follows a capture are VASP's. So are r²SCAN's own gap and band edges above, and the energy by which the perfect crystal traps a carrier, which therefore compares only roughly with the energies here.", "At the level (0/−1) the hole is localised on a pair of O that were 2.41 Å apart. Its energy is taken from the orbital that it empties, in the distorted cell with that orbital filled, since r²SCAN would spread it out, and moves with the valence-band top from r²SCAN to HSE06. It isn't known whether the defect can turn positive, since no starting structure put a second hole into the first one's distortion.", "At a charge of −1, it has 6 O at 2.13 Å, where Sc had 6 O at 2.13 Å. At a charge of 0 the defect has the localised hole. It is shared by two O, which close from 2.41 to 2.22 Å and hold 53% and 37% of its orbital.", "At a charge of +1 it or the atoms near it can rearrange, but the best such structure that was found didn't come out stable: it has 6 O at 1.99 to 2.29 Å, where Sc had 6 O at 2.13 Å, and lies 0.3 Å off the site, and one B atom has moved 0.8 Å off its site, and two O have formed a bond of 1.54 Å.", "At a charge of 0 the defect can capture an electron from the conduction-band bottom, which frees 5.34 eV. The atoms then move, by 2.7 amu^½ Å in mass-weighted distance, and give 1.33 eV to phonons, so the emission peaks at 4.01 eV. Of that relaxation, 0.38 eV is the correction for the cell's size, mostly for the ions' polarisation beyond it. The motion and its forces are only those within the cell. By the forces that set off that motion, the phonons' mean energy is 82 meV, and so the Huang–Rhys factor is 16. That makes the band 0.78 eV wide at half its height in the cold, and 0.81 eV at 300 K. The two states' parabolas cross 3.0 eV up, which is the classical barrier to capture without light. Any error in HSE06's gap passes into these energies. Stiff modes rule the phonons' mean energy, so the Huang–Rhys factor is a lower bound. The electron is taken from its band's edge, though by this method it first traps itself in this crystal, by 1.24 eV, which would lower the zero-phonon line by as much. In our tests in GaN, this method's emission peaks were 0.15 to 0.9 eV too low.", "By this method a hole also traps itself in the perfect crystal, by 0.92 eV, so no more than the rest of its depth binds it to the defect.", "O₂ is taken as no richer than at 1000 K and 1 bar, and all else is at 0 K. With the Fermi level less than 4.56 eV below the conduction-band bottom its energy is below zero, so it would form until it had pushed the Fermi level back.", "Only the nearest neighbours are listed, so longer bonds may be left out. HSE06 often makes so wide a gap too narrow, by a few tenths of an eV or, in the widest, by over 2 eV, so levels may lie further from one edge or both than is given, and one just inside the true gap may be missed. The edges' error also passes into the formation energies of charged states, and of those with a shallow or localised carrier.", "With two or more holes, this defect may have a lower structure than the search found, since two O atoms can then bond, and not every pair was tried. So the values that this is likeliest to change aren't given, and the others are for the structures that were found."]}, "run_times": {"this_property": ["Our DFT code, r²SCAN single point (32 atoms, 3×3×3 k-mesh): 7 s on 4 vCPUs (Intel Xeon 6975P-C).", "Our DFT code, HSE06 single point with band energies (32 atoms, 3×3×3 k-mesh, bands at 4 k-points): 2.0 min on 16 vCPUs (AMD EPYC).", "Our DFT code, r²SCAN single point with band energies (32 atoms, 4×4×4 k-mesh, bands at 4 k-points): 4 s on 16 vCPUs (AMD EPYC).", "Our DFT code, r²SCAN DFPT Γ-point phonons, permittivity and Born charges with their ground state (32 atoms, 3×3×3 k-mesh, further k-points of its own for the field's response): 55 s on 16 vCPUs (AMD EPYC).", "pydefect, finite-size charge corrections, 24 runs: 2 to 4 s each on 4 vCPUs, summing to 68 s.", "Our DFT code, r²SCAN single point, 7 runs (128 atoms, 1 k-point): from 94 s (charged cell) to 4.0 min (spin-polarised) on 4 vCPUs (Intel Xeon), summing to 18 min.", "Our DFT code, r²SCAN single point with band energies (32 atoms, 4×4×4 k-mesh, bands at 14 k-points): 21 s on 4 vCPUs (Intel Xeon).", "Its runs, timed or not, include those on the perfect crystal, and any on an element, but not those behind its hull of competing phases."]}}